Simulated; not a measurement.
{"subject": "Segregation of P in place of Si to the (114)[1-10] symmetric tilt boundary of WSi2 (C11b)", "series": ["Guests in place of Si at the (114)[1-10] symmetric tilt boundary of WSi2 (C11b), in which the guest changes", "P in place of Si at the grain boundaries of WSi2 (C11b), in which the boundary changes"], "method": "Plane-wave PAW r²SCAN, at a cutoff of 330 eV, with no spin–orbit coupling, zero-point energy or entropy. The periodic cell has 144 sites and one guest for every 0.82 nm² of the boundary, 9.1 Å from its images. Its size is fixed, and its second boundary, whose atoms are held, is 12.0 Å away. The learned potential PET-MAD proposed forms at the boundary from 63 starts. r²SCAN relaxed 7 of those forms, mostly the likeliest to be lowest. The perfect crystal, in a cell of 81 sites, was searched likewise. Throughout, the perfect crystal included, the guest replaces one Si atom. It may prefer another sort of site, which isn't compared here. A guest beside a vacancy wasn't tried, and a large one may lie lower there. Relaxations ran to 0.015 eV/Å, looser than the program's default, on 4 k-points with a Gaussian smearing of 0.25 eV. Each energy is a single point on 29 k-points, at a smearing of 0.15 eV, with a search for lower electronic states, extrapolated to no smearing. In those the program solves a few k-points and interpolates to the rest, which isn't its default, and the search's trials take a coarser mesh. The other cells' meshes are about as dense. The other methods are such single points on r²SCAN's lowest structures, scaled to their own volume of WSi2: PBEsol (330 eV, lengths × 0.9988) and RPBE (330 eV, lengths × 1.011). Neighbours are an element's atoms up to 1.25 times as far as its nearest. A segregation energy is a form's energy less that of the guest's lowest form in the perfect crystal, so a negative one means that the boundary binds it. The perfect crystal's lowest form was also relaxed in r²SCAN in a cell of 432 sites. That changes its lowest energy by -0.05 eV in r²SCAN, -0.03 eV in PBEsol and -0.03 eV in RPBE, and the segregation energies count from there. Whether the guest would dissolve or precipitate isn't tested.", "known_errors": "In our tests on 6 cases in conducting compounds, twice the area moved the lowest segregation energy by 0.03 eV on average (3% of the mean size, and at most 0.05 eV), and the change in the work of separation by 0.02 eV on average (2% of the mean size, and at most 0.03 eV). Harder searches on other potentials found a form over 0.05 eV lower, in the bulk or at the boundary, in 1 of 20 random cases, and on the faces in 1 of 20. The wider cells were of NiAl, RuAl and TiN, the searches were in those, ZrN and TaN, and neither had a silicide or an antisite. In MoSi2 and WSi2 a defect's energy can converge slowly with the cell's size. So a weak binding's sign may differ at a lower coverage. ", "lab_check": "Too few measurements could be compared to pass or fail our segregation energies in conducting compounds. Against the only one, a loosely measured free energy in NiAl, r²SCAN bound the guest too strongly, by 438% of the measured size.", "clean_boundary": {"method": "r²SCAN", "crystal": "C11b", "disorientation_deg": 81.48, "energy_J_m2": 2.038, "excess_volume_A": 0.17, "work_of_separation_J_m2": 3.56, "roomiest_hole_radius_A": 2.04, "roomiest_hole_radius_in_the_bulk_A": 1.74, "repeat_in_coincidence_cells": 1, "found_by": "A search of 1,028 trials on interatomic potentials, ranked by the learned PET-MAD, varied the grains' slide, the boundary's number of atoms and its repeat, at the crystal's composition. r²SCAN relaxed the lowest candidates, and this is the lowest of those that ended soundly, or the simplest that ties with it. Another form lies within 3% of its energy."}, "in_the_perfect_crystal": [{"form": "in place of Si", "r²SCAN": {"site_without_the_guest": {"neighbours": "9 Si at a mean 2.88 Å and 5 W at a mean 2.61 Å", "Voronoi_volume_A3": 13.4}, "guest_to_neighbours_A": {"W": [2.56, 2.56, 2.56, 2.56, 2.62], "Si": [2.59, 2.67, 2.67, 2.67, 2.67, 3.22, 3.22, 3.22, 3.22]}, "guest_Voronoi_volume_A3": 13.4, "largest_move_of_the_host_A": 0.05, "guest_Bader_charge_e": -0.78}}], "at_the_boundary": [{"form": "in place of Si, 1.1 Å from the plane (the roomiest site)", "such_places_per_nm2": 3.68, "r²SCAN": {"site_without_the_guest": {"neighbours": "3 Si at a mean 2.56 Å and 5 W at a mean 2.61 Å", "Voronoi_volume_A3": 14.6}, "guest_to_neighbours_A": {"Si": [2.33, 2.56, 2.86], "W": [2.5, 2.52, 2.58, 2.59, 2.63]}, "guest_Voronoi_volume_A3": 14.4, "largest_move_of_the_host_A": 0.07, "guest_Bader_charge_e": -1.04, "segregation_energy_eV": -0.6}}, {"form": "in place of Si, 1.9 Å from the plane", "such_places_per_nm2": 3.68, "r²SCAN": {"site_without_the_guest": {"neighbours": "5 W at a mean 2.63 Å and 7 Si at a mean 2.86 Å", "Voronoi_volume_A3": 14.5}, "guest_to_neighbours_A": {"W": [2.44, 2.52, 2.54, 2.72, 2.73], "Si": [2.72, 2.73, 2.74, 2.74, 2.91, 3.2, 3.24, 3.36, 3.36, 3.4]}, "guest_Voronoi_volume_A3": 14.4, "largest_move_of_the_host_A": 0.08, "guest_Bader_charge_e": -0.76, "segregation_energy_eV": -0.49}}, {"form": "in place of Si, 0.2 Å from the plane", "such_places_per_nm2": 3.68, "r²SCAN": {"site_without_the_guest": {"neighbours": "5 Si at a mean 2.51 Å and 4 W at a mean 2.65 Å", "Voronoi_volume_A3": 13.5}, "guest_to_neighbours_A": {"Si": [2.31, 2.37, 2.51, 2.71, 2.87, 2.88], "W": [2.37, 2.5, 2.56]}, "guest_Voronoi_volume_A3": 13.4, "largest_move_of_the_host_A": 0.1, "guest_Bader_charge_e": -1.08, "segregation_energy_eV": -0.43}}, {"form": "in place of Si, 1.7 Å from the plane", "such_places_per_nm2": 3.68, "r²SCAN": {"site_without_the_guest": {"neighbours": "6 Si at a mean 2.62 Å and 4 W at a mean 2.60 Å", "Voronoi_volume_A3": 13.4}, "guest_to_neighbours_A": {"Si": [2.39, 2.56, 2.65, 2.66, 2.86, 2.86], "W": [2.48, 2.48, 2.57, 2.69]}, "guest_Voronoi_volume_A3": 13.5, "largest_move_of_the_host_A": 0.08, "guest_Bader_charge_e": -0.91, "segregation_energy_eV": -0.35}}, {"form": "in place of Si, 0.7 Å from the plane", "such_places_per_nm2": 3.68, "r²SCAN": {"site_without_the_guest": {"neighbours": "6 Si at a mean 2.59 Å and 4 W at a mean 2.60 Å", "Voronoi_volume_A3": 13.3}, "guest_to_neighbours_A": {"Si": [2.38, 2.43, 2.54, 2.58, 2.89, 2.92], "W": [2.43, 2.45, 2.6, 2.67]}, "guest_Voronoi_volume_A3": 13.2, "largest_move_of_the_host_A": 0.12, "guest_Bader_charge_e": -0.98, "segregation_energy_eV": -0.35}}, {"form": "in place of Si, 3.5 Å from the plane", "such_places_per_nm2": 3.68, "r²SCAN": {"site_without_the_guest": {"neighbours": "5 Si at a mean 2.59 Å and 5 W at a mean 2.61 Å", "Voronoi_volume_A3": 13.3}, "guest_to_neighbours_A": {"W": [2.51, 2.56, 2.6, 2.6, 2.61], "Si": [2.57, 2.61, 2.64, 2.66, 2.68]}, "guest_Voronoi_volume_A3": 13.3, "largest_move_of_the_host_A": 0.06, "guest_Bader_charge_e": -0.81, "segregation_energy_eV": -0.25}}, {"form": "in place of Si, 1.6 Å from the plane (the tightest site)", "such_places_per_nm2": 3.68, "r²SCAN": {"site_without_the_guest": {"neighbours": "4 Si at a mean 2.48 Å and 5 W at a mean 2.61 Å", "Voronoi_volume_A3": 13.1}, "guest_to_neighbours_A": {"Si": [2.33, 2.39, 2.56, 2.73], "W": [2.52, 2.54, 2.54, 2.57, 2.7]}, "guest_Voronoi_volume_A3": 13.1, "largest_move_of_the_host_A": 0.05, "guest_Bader_charge_e": -1.02, "segregation_energy_eV": -0.19}}], "lowest_form": {"segregation_energy_eV": {"r²SCAN": -0.6, "PBEsol": -0.54, "RPBE": -0.55}, "agreement": "The methods agree on the sign. In r²SCAN, PBEsol and RPBE the boundary binds the guest. They span 0.06 eV, or 10% of the largest."}, "cohesion": {"method": "The cell is parted at the weakest cut that was found for the clean boundary (others may be as weak) by 13 Å of vacuum, with a dipole correction, and relaxed. The change in the work of separation is the guest's energy on the faces less that in its lowest form at the boundary (Rice and Wang's measure), so a positive one strengthens it and a negative one embrittles it. This is ideal brittle parting, with no plasticity, and it matters only as far as the guest gathers there. r²SCAN relaxed 3 of the potential's forms on the faces.", "lab_check": "Too few measurements could be compared to pass or fail our changes to cohesion in conducting compounds. r²SCAN had the right sign for 0 of 2 guests that mechanical tests find to strengthen NiAl's boundaries, or for 2 of 2 with the guest left where the cut finds it. No other compound was checked.", "with_the_guest_in_its_lowest_form_on_or_just_under_either_face": {"form": "in place of Si, in the outermost plane of a face that ends in Si", "r²SCAN": {"site_without_the_guest": {"neighbours": "1 Si at a mean 2.32 Å and 3 W at a mean 2.58 Å"}, "guest_to_neighbours_A": {"Si": [2.25], "W": [2.45, 2.45, 2.59]}, "largest_move_of_the_host_A": 0.09, "guest_Bader_charge_e": -1.02, "change_in_work_function_eV": -0.02, "segregation_energy_eV": -1.43}, "change_in_work_of_separation_eV_per_guest": {"r²SCAN": -0.82, "PBEsol": -0.76, "RPBE": -0.81}, "at_this_coverage": {"r²SCAN": {"J_m2": -0.16, "percent_of_the_clean_work": -4.5}}, "agreement": "The methods agree on the sign. In r²SCAN, PBEsol and RPBE it lowers the work of separation of the boundary. They span 0.06 eV, or 7% of the largest."}, "with_the_guest_left_where_that_cut_finds_it": {"form": "in place of Si, 1.5 Å beneath the outermost plane of a face that ends in Si, though open to the vacuum", "r²SCAN": {"site_without_the_guest": {"neighbours": "2 Si at a mean 2.50 Å and 4 W at a mean 2.60 Å"}, "guest_to_neighbours_A": {"Si": [2.41, 2.64], "W": [2.5, 2.55, 2.57, 2.57]}, "largest_move_of_the_host_A": 0.06, "guest_Bader_charge_e": -0.84, "change_in_work_function_eV": 0.02, "segregation_energy_eV": -1.26}, "change_in_work_of_separation_eV_per_guest": {"r²SCAN": -0.66, "PBEsol": -0.61, "RPBE": -0.64}, "at_this_coverage": {"r²SCAN": {"J_m2": -0.13, "percent_of_the_clean_work": -3.6}}, "agreement": "The methods agree on the sign. In r²SCAN, PBEsol and RPBE it lowers the work of this parting, which isn't the easiest. They span 0.05 eV, or 8% of the largest."}}, "structure": {"about": "The lowest form at the boundary, relaxed in r²SCAN, in Å, from the guest outwards. The boundary is normal to z.", "cell": [[6.813, -5.988, 0.0], [6.813, 5.988, 0.0], [0.0, 0.0, 24.01]], "atoms": "P 0.00 0.00 0.00; Si 1.82 -1.11 -0.93; W 0.24 2.44 -0.47; W -2.21 0.70 0.99; Si 0.07 1.58 2.01; W 2.27 0.70 1.00; W -1.36 0.52 -2.15; W 0.09 -1.00 2.43; Si 0.14 -2.79 0.61; Si -2.75 -1.13 -0.94; Si -2.16 -1.86 1.49; Si 2.38 -1.85 1.49; Si 0.83 1.33 -2.99; Si 0.40 -3.05 -1.76; Si -1.51 -2.03 -2.70; W 3.15 0.52 -2.17; W 0.74 -1.21 -3.60; Si -1.86 2.93 -1.75; Si -2.14 3.23 0.60; Si -2.18 -0.17 3.44; Si 2.41 3.23 0.59; W -2.02 -3.52 -0.49; Si 2.35 -0.17 3.44; Si 2.67 2.92 -1.76; W 2.50 -3.52 -0.48; Si 0.11 4.14 1.50; Si -2.20 2.39 2.99; Si 2.35 2.39 3.00; Si 4.50 -0.05 -0.01; Si 0.08 0.69 4.47; Si 3.04 -2.03 -2.69; Si -4.57 -0.04 -0.01; Si 0.08 -3.60 3.00; Si -1.50 -0.33 -4.59; Si 0.76 3.97 -2.69; Si -1.46 2.20 -4.13; Si -3.72 1.32 -2.95; Si -0.44 4.87 -0.91; Si -4.47 1.55 1.98; W 0.07 3.26 3.96; W -4.45 -1.01 2.46; Si 4.61 1.55 1.97; W -2.19 -2.73 3.96; Si 0.08 -1.89 4.94; W 4.62 -1.01 2.46; W 2.34 -2.73 3.96; W -3.80 -1.21 -3.60; W 0.03 -5.29 1.01; Si 3.04 -0.34 -4.59; Si 3.08 2.20 -4.13; Si 0.78 0.51 -5.57; Si 0.81 -3.79 -4.13; Si -1.45 -4.67 -2.98; W 0.79 3.06 -5.07; W -1.48 -2.93 -5.08; W -2.19 1.53 5.42; W 2.35 1.53 5.42; W -5.94 0.53 -2.16; Si -4.46 0.69 4.46; Si -2.19 -1.04 5.96; Si 0.78 -2.07 -6.05; Si 4.62 0.69 4.46; Si 2.35 -1.04 5.96; W 5.29 -1.22 -3.61; W 3.06 -2.93 -5.07; Si -3.76 0.51 -5.56; Si 0.08 5.82 3.45; Si 0.08 2.37 6.44; W -1.49 1.35 -6.57; Si -4.46 -1.88 4.94; W 0.08 -0.18 6.92; Si 4.62 -1.88 4.94; W 0.08 -4.46 5.43; Si -1.49 -1.22 -7.06; Si -1.49 3.92 -6.05; W 3.05 1.35 -6.58; Si -3.76 -2.06 -6.05; Si -6.04 -0.33 -4.59; Si -2.19 -3.62 6.44; Si 5.32 0.51 -5.56; Si 0.08 4.95 5.96; Si 2.36 -3.62 6.44; Si 3.05 -1.22 -7.06; Si 0.78 2.20 -7.54; Si 0.10 -2.78 7.41; W 0.78 -4.63 -6.57; W 0.78 -0.37 -8.04; Si -2.21 0.68 7.87; W -4.46 -0.18 6.92; Si 2.34 0.68 7.88; W 4.62 -0.18 6.92; Si -2.18 3.21 7.42; Si 2.37 3.21 7.42; Si 0.78 4.77 -7.06; Si -1.49 -3.79 -7.54; Si -3.76 2.19 -7.54; W -2.15 -1.90 8.39; W -3.76 -0.37 -8.04; W 2.39 -1.90 8.39; Si 0.77 -2.93 -8.56; Si -1.49 0.50 -9.00; Si 0.06 1.56 9.02; Si -1.50 3.05 -8.56; W 0.12 4.09 8.39; Si 0.10 -1.09 9.31; Si 0.06 -5.31 7.88; Si 3.05 0.50 -9.01; Si 3.04 3.05 -8.56; W 5.33 -0.37 -8.04; W -1.51 -2.08 -9.54; Si 0.78 1.34 -10.03; Si -4.48 1.56 9.02; W 3.04 -2.08 -9.54; Si 4.60 1.56 9.02; W 0.77 3.91 -9.54; W -2.26 2.34 9.84; Si -4.44 -1.09 9.31; W 2.28 2.34 9.84; Si -1.84 -0.08 10.25; Si 4.65 -1.09 9.31; W 0.01 -3.65 9.84; Si 2.71 -0.08 10.25; Si 0.73 -1.24 -10.51; Si -3.76 1.34 -10.03; Si -6.03 0.50 -9.00; Si -1.49 -4.64 -10.03; Si -3.81 -1.24 -10.51; W -1.44 2.19 -10.99; Si 1.28 -1.98 11.11; Si -1.57 -0.33 -11.40; W 0.57 0.44 11.50; W 3.10 2.19 -10.99; W 0.83 -3.80 -10.99; Si -3.26 -1.98 11.11; Si 2.97 -0.33 -11.40; Si 5.27 -1.24 -10.51; Si -0.99 4.01 11.11; Si -6.38 -0.08 10.25; W -3.97 0.44 11.50; Si 0.89 2.94 11.99; Si -1.38 -3.05 11.99; W 5.11 0.44 11.50; Si 3.16 -3.05 11.99; Si -6.11 -0.33 -11.40"}, "run_times": ["relaxations with the learned potential PET-MAD, which propose the guest's sites, 3 runs (81 to 144 atoms): 62 to 282 s each on 16 vCPUs (AMD EPYC, Intel Xeon).", "r²SCAN relaxation, 17 runs (81 to 144 atoms): 34 to 340 s each on 8 vCPUs (AMD EPYC, AMD EPYC 9755, Intel Xeon).", "r²SCAN single point, with a search for lower electronic states, in the DFT code, 4 runs (81 atoms): 182 to 340 s each on 8 vCPUs (AMD EPYC, Intel Xeon).", "PBEsol stresses of the perfect crystal, for its lattice, in the DFT code (3 atoms): 22 s on 16 vCPUs (AMD EPYC).", "PBEsol single point, with a search for lower electronic states, in the DFT code, 4 runs (81 atoms): 87 to 164 s each on 8 vCPUs (AMD EPYC, Intel Xeon).", "RPBE stresses of the perfect crystal, for its lattice, in the DFT code (3 atoms): 25 s on 16 vCPUs (AMD EPYC).", "RPBE single point, with a search for lower electronic states, in the DFT code, 4 runs (81 atoms): 106 to 165 s each on 8 vCPUs (AMD EPYC, Intel Xeon).", "r²SCAN single point, with a search for lower electronic states, in the DFT code, 2 runs (144 atoms): 22 to 30 s each on one H200.", "r²SCAN single point, with a search for lower electronic states, in the DFT code, 9 runs (144 atoms): 266 to 622 s each on 16 vCPUs (AMD EPYC, AMD EPYC 9755, Intel Xeon).", "PBEsol single point, with a search for lower electronic states, in the DFT code, 3 runs (144 atoms): 277 to 753 s each on 16 vCPUs (AMD EPYC, Intel Xeon).", "PBEsol single point, with a search for lower electronic states, in the DFT code, 4 runs (144 to 432 atoms): 15 to 29 s each on one H100.", "RPBE single point, with a search for lower electronic states, in the DFT code, 3 runs (144 atoms): 269 to 888 s each on 16 vCPUs (Intel Xeon).", "RPBE single point, with a search for lower electronic states, in the DFT code, 2 runs (144 atoms): 16 to 23 s each on one H200.", "r²SCAN relaxation (432 atoms): 13 s on one H100.", "r²SCAN single point, with a search for lower electronic states, in the DFT code, 2 runs (432 atoms): 42 to 51 s each on one H100.", "RPBE single point, with a search for lower electronic states, in the DFT code, 2 runs (432 atoms): 26 to 31 s each on one H100."]}